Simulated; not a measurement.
{"material": "AlN with Sc on 33.3% of the cation sites, with the dopants filling adjacent basal planes in turn, stress-free", "series": ["AlN with 16 Sc on cation sites, in a cell of 48 formula units, stress-free: the dopants' arrangement changes", "AlN with n Sc on cation sites, in a cell of 48 formula units, with the dopants filling adjacent basal planes in turn, stress-free: the number n changes"], "method": "Plane-wave PAW DFT in our DFT code, with static nuclei, in a neutral periodic cell of 48 formula units, Al32Sc16N48. Structures were searched with the learned potential PET-MAD, which also proposed the steps, and relaxed on r²SCAN+rVV10's forces at the k-point (¼, ¼, ¼). Values in r²SCAN, PBEsol and LDA are each relaxed again in that functional, on its own lattice, and HSE06's are single points on the r²SCAN+rVV10 structures. Energies, gaps and charges are taken on four k-points that include Γ, after a search for lower electronic states, which also tries spin in the main method, and in the others if the gap is narrow. A gap is between the last filled and the first empty level there, a defect's included. The smooth cutoff is centred at 570 eV, or 510 eV in HSE06. The cell's size and c/a are free, and it keeps its hexagonal shape. Coordinations are Hoppe's effective ones, with their weighted bond lengths. The dopants' and vacancies' sites aren't searched again in the reversed state, so it can differ in energy. Uniform reversal is a climbing elastic band on which the columns of atoms along c are held in step. The atoms are otherwise free. A barrier is its top over the starting state. That top wasn't tested for a second unstable direction, so a lower way may lie beside it. The polarisation is half the charge that a reversal moves along c, by Berry phases. Those phases, and the images' and the reversed state's energies, are at (¼, ¼, ¼). The steepest slope is the field along c at which the band's own path would run downhill throughout. Nothing is relaxed in a field, so it only estimates the intrinsic coercive field. Real films switch by nuclei and moving walls, at lower fields. The free path holds no atoms, and its barrier depends on the cell's size. It was searched with PET-MAD, on which its way between the saddles rests. The other methods have only the saddle that is highest in the main one.", "known_errors": ["The checks against measurements give mean differences, for r²SCAN+rVV10 unless another method is named. Our marks were set beforehand. A value's is in brackets, and changes between compositions or stresses have to be within 50% of their size, with 80% going the right way.", "The polarisation, against the remanent one of AlScN, AlBN, AlYN, AlGdN, GaScN and ZnMgO films: 7% off on 15 values (mark 10%); the changes are 37% off; 6 of 6 go the right way. This met our marks.", "The steepest slope of a uniform reversal's energy against its polarisation, in stress-free cells, against alloy films' coercive fields: 4.0 times as large on 9 values (mark 50%). This missed our marks. In clamped AlScN it's 6 times. Films switch by nuclei and moving walls.", "That slope's relative changes, against those of coercive fields: the changes are 39% off; 12 of 14 go the right way. This met our marks.", "Barriers have no measured values. Other dopants weren't checked, nor the effects of vacancies.", "VASP's r²SCAN+rVV10 differs by 1% on 6 barriers (of 228 meV per formula unit on average).", "In undoped crystals, on 24 barriers (of 409 meV per formula unit on average), the differences from the RPA are 3% for r²SCAN+rVV10, 4% for r²SCAN, 8% for PBEsol, 4% for LDA and 2% for HSE06.", "The free path is searched twice, the second time harder, and the lower sound one is kept. ", "Our DFT code warns that the Berry phases' mesh is coarse, but 2×2×4 k-points changed 7 polarisations by 0.2% at most.", "Another quasi-random arrangement of the dopants changed 12 uniform barriers by 4% on average, and 19 meV per formula unit at most."], "starting_state": {"r²SCAN+rVV10": {"a_A": 3.231, "c_A": 5.14, "c_over_a": 1.591, "mean_u": 0.384, "least_and_most_buckling_of_a_column_A": [0.53, 0.68], "volume_per_cation_site_A3": 23.23, "by_element": {"Sc": {"coordination": 3.9, "bond_A": 2.04, "bader_charge_e": 1.85}, "Al": {"coordination": 4.0, "bond_A": 1.921, "bader_charge_e": 2.49}, "N": {"coordination": 3.9, "bond_A": 1.953, "bader_charge_e": -2.28}}}, "gap_eV": {"r²SCAN+rVV10": 3.51, "HSE06": 4.39}}, "uniform_reversal": {"by the layered hexagonal structure": {"motion": "Each buckled layer flattens, and buckles the other way.", "barrier_meV_per_formula_unit": {"r²SCAN+rVV10": 95.7, "r²SCAN": 104.4, "PBEsol": 69.5, "LDA": 64.5, "HSE06": 94.1}, "polarisation_uC_per_cm2": {"r²SCAN+rVV10": 119.3, "r²SCAN": 119.2, "PBEsol": 117.6, "LDA": 119.3}, "steepest_slope_as_a_field_there_and_back_MV_per_cm": {"r²SCAN+rVV10": [16.5, 17.3], "r²SCAN": [18.1, 18.7], "PBEsol": [13.0, 13.3], "LDA": [12.8, 12.8]}, "reversed_state's_energy_meV_per_formula_unit": {"r²SCAN+rVV10": -6.6, "r²SCAN": -6.5, "LDA": -6.0}, "r²SCAN+rVV10": {"anions'_mean_travel_against_the_cations_A": 1.187, "effective_charge_of_an_anion_over_that_travel_e": -2.92, "images": {"charge_switched_uC_per_cm2": [0.0, 6.2, 14.3, 24.4, 36.4, 50.1, 66.4, 82.0, 99.7, 117.1, 137.3, 155.7, 172.3, 188.6, 202.4, 214.3, 224.3, 232.4, 238.7], "energy_meV_per_formula_unit": [0.0, 7.5, 26.3, 50.0, 72.2, 87.9, 94.1, 89.7, 77.6, 67.7, 76.0, 89.7, 95.3, 88.0, 69.4, 44.4, 19.4, 0.6, -6.6], "largest_force_left_eV_per_A": 0.08}}, "top": {"r²SCAN+rVV10": {"a_A": 3.398, "c_A": 4.459, "c_over_a": 1.312, "mean_u": 0.5466, "least_and_most_buckling_of_a_column_A": [-0.24, -0.19], "volume_per_cation_site_A3": 22.29, "by_element": {"Sc": {"coordination": 4.2, "bond_A": 2.041, "bader_charge_e": 1.86}, "Al": {"coordination": 4.2, "bond_A": 1.964, "bader_charge_e": 2.5}, "N": {"coordination": 4.2, "bond_A": 1.987, "bader_charge_e": -2.29}}}, "gap_eV": {"r²SCAN+rVV10": 2.91, "HSE06": 3.72}}}}, "lowest_free_path_found": {"search": "PET-MAD relaxed 10 paths, towards 1 reversed state. The one that was kept, by its r²SCAN+rVV10 top, began as the route by the layered hexagonal structure, taken by single columns. It has 23 high summits in PET-MAD, of which r²SCAN+rVV10 refined 1.", "barrier_meV_per_formula_unit": {"r²SCAN+rVV10": 61.9, "r²SCAN": 58.2, "PBEsol": 58.9, "LDA": 62.4, "HSE06": 55.8}, "r²SCAN+rVV10": {"barrier_eV_per_cell": 2.97, "barrier_over_the_lowest_uniform_one": 0.65, "columns_at_the_top": {"under a fifth of the way": 15, "on their way": 1, "over four fifths of the way": 8}}, "top": {"r²SCAN+rVV10": {"a_A": 3.242, "c_A": 5.195, "c_over_a": 1.602, "mean_u": 0.4635, "least_and_most_buckling_of_a_column_A": [-0.7, 0.71], "volume_per_cation_site_A3": 23.64, "by_element": {"Sc": {"coordination": 3.9, "bond_A": 2.041, "bader_charge_e": 1.86}, "Al": {"coordination": 4.0, "bond_A": 1.916, "bader_charge_e": 2.49}, "N": {"coordination": 3.8, "bond_A": 1.948, "bader_charge_e": -2.28}}}, "gap_eV": {"r²SCAN+rVV10": 3.45, "HSE06": 4.28}}}, "changes": {"from": "AlN with Sc on 33.3% of the cation sites, stress-free", "the barrier to uniform reversal by the layered hexagonal structure, in meV per formula unit": {"r²SCAN+rVV10": 13.9, "r²SCAN": 13.2, "PBEsol": 16.8, "LDA": 18.5, "HSE06": 13.8, "methods_agree_on_the_sign": "yes"}, "the barrier on the lowest free path found, in meV per formula unit": {"r²SCAN+rVV10": 1.9, "r²SCAN": 0.1, "PBEsol": 2.0, "HSE06": -1.1, "methods_agree_on_the_sign": "too close to tell"}, "the polarisation that reverses by the layered hexagonal structure, in μC/cm²": {"r²SCAN+rVV10": 8.8, "r²SCAN": 7.9, "PBEsol": 9.2, "LDA": 10.7, "methods_agree_on_the_sign": "yes"}}, "r²SCAN+rVV10_structure_at_the_top_by_the_layered_hexagonal_structure": {"cell_A": [[10.194, 0.0, 0.0], [0.0, 11.771, 0.0], [0.0, 0.0, 8.918]], "fractional_positions": {"Sc": "0.0000 0.9986 0.9616; 0.1667 0.2480 0.9581; 0.1668 0.4140 0.2265; 0.0000 0.5027 0.9554; 0.1672 0.7527 0.9578; 0.3326 0.0005 0.9630; 0.5000 0.2469 0.9639; 0.3343 0.4990 0.9542; 0.5000 0.7521 0.9531; 0.3327 0.6684 0.2267; 0.6675 0.0005 0.9631; 0.8334 0.2480 0.9581; 0.8333 0.4140 0.2265; 0.6657 0.4990 0.9543; 0.8329 0.7527 0.9577; 0.6673 0.6684 0.2267", "Al": "0.0000 0.1604 0.2195; 0.0000 0.0006 0.4576; 0.1653 0.2446 0.4601; 0.0000 0.1644 0.6983; 0.1659 0.4151 0.6946; 0.0000 0.6753 0.2179; 0.1651 0.9196 0.2239; 0.0000 0.5059 0.4619; 0.1630 0.7534 0.4599; 0.0000 0.6699 0.6988; 0.1672 0.9189 0.6952; 0.3326 0.1635 0.2238; 0.5000 0.4099 0.2184; 0.3340 0.0005 0.4567; 0.5000 0.2480 0.4562; 0.3343 0.1656 0.6954; 0.5000 0.4123 0.6985; 0.5000 0.9218 0.2202; 0.3372 0.4964 0.4627; 0.5000 0.7558 0.4635; 0.3323 0.6674 0.6943; 0.5000 0.9206 0.6977; 0.6674 0.1634 0.2239; 0.6660 0.0005 0.4567; 0.8346 0.2446 0.4601; 0.6656 0.1656 0.6954; 0.8341 0.4151 0.6946; 0.8349 0.9196 0.2239; 0.6627 0.4964 0.4626; 0.8370 0.7534 0.4599; 0.6676 0.6674 0.6943; 0.8328 0.9189 0.6952", "N": "0.0000 0.9997 0.2426; 0.1645 0.2354 0.2448; 0.0000 0.1641 0.4815; 0.1655 0.4145 0.4796; 0.0000 0.9985 0.7191; 0.1674 0.2480 0.7165; 0.0000 0.1653 0.9902; 0.1659 0.4164 0.9853; 0.0000 0.5165 0.2458; 0.1564 0.7588 0.2442; 0.0000 0.6706 0.4838; 0.1671 0.9196 0.4763; 0.0000 0.5014 0.7145; 0.1674 0.7531 0.7167; 0.0000 0.6698 0.9873; 0.1669 0.9176 0.9960; 0.3339 0.9999 0.2421; 0.5000 0.2461 0.2414; 0.3344 0.1657 0.4761; 0.5000 0.4114 0.4832; 0.3325 0.0010 0.7199; 0.5000 0.2464 0.7209; 0.3323 0.1664 0.9965; 0.5000 0.4145 0.9881; 0.3453 0.4920 0.2465; 0.5001 0.7647 0.2474; 0.3319 0.6671 0.4796; 0.5000 0.9213 0.4805; 0.3335 0.4991 0.7136; 0.5000 0.7522 0.7123; 0.3341 0.6665 0.9850; 0.5000 0.9177 0.9913; 0.6662 0.9999 0.2421; 0.8355 0.2354 0.2448; 0.6655 0.1657 0.4760; 0.8345 0.4145 0.4796; 0.6675 0.0010 0.7199; 0.8325 0.2480 0.7165; 0.6677 0.1664 0.9965; 0.8341 0.4164 0.9854; 0.6547 0.4920 0.2464; 0.8437 0.7588 0.2443; 0.6680 0.6671 0.4796; 0.8328 0.9196 0.4763; 0.6665 0.4991 0.7137; 0.8325 0.7531 0.7166; 0.6660 0.6665 0.9850; 0.8331 0.9176 0.9960"}}, "run_times": ["one route's r²SCAN+rVV10 relaxations and elastic bands in our DFT code, with starts and steps from PET-MAD (96 atoms): 2,981 s on 8 vCPUs (Intel Xeon).", "a search for paths with PET-MAD, and its r²SCAN+rVV10 saddles in our DFT code, 2 runs (96 atoms): 3,726 to 5,807 s each on 16 vCPUs (Intel Xeon).", "r²SCAN+rVV10 single points in our DFT code, with a search for lower electronic states and Bader charges (96 atoms): 777 s on 8 vCPUs (Intel Xeon).", "the phases, bands and saddle relaxed again in r²SCAN, in our DFT code, with steps from PET-MAD (96 atoms): 743 s on 8 vCPUs (Intel Xeon).", "r²SCAN single points in our DFT code, with a search for lower electronic states (96 atoms): 247 s on 8 vCPUs (AMD EPYC).", "the phases, bands and saddle relaxed again in PBEsol, in our DFT code, with steps from PET-MAD (96 atoms): 583 s on 8 vCPUs (Intel Xeon).", "PBEsol single points in our DFT code, with a search for lower electronic states (96 atoms): 56 s on 8 vCPUs (AMD EPYC).", "the phases, bands and saddle relaxed again in LDA, in our DFT code, with steps from PET-MAD (96 atoms): 1,083 s on 8 vCPUs (Intel Xeon).", "LDA single points in our DFT code, with a search for lower electronic states (96 atoms): 117 s on 8 vCPUs (Intel Xeon).", "HSE06 single points in our DFT code, with a search for lower electronic states (96 atoms): 2,419 s on 16 vCPUs (Intel Xeon).", "r²SCAN+rVV10 single points in our DFT code, with a search for lower electronic states and Berry phases (96 atoms): 880 s on 8 vCPUs (AMD EPYC).", "r²SCAN single points in our DFT code, with a search for lower electronic states and Berry phases (96 atoms): 2,839 s on 8 vCPUs (Intel Xeon).", "PBEsol single points in our DFT code, with a search for lower electronic states and Berry phases (96 atoms): 386 s on 8 vCPUs (Intel Xeon).", "LDA single points in our DFT code, with a search for lower electronic states and Berry phases (96 atoms): 124 s on 8 vCPUs (Intel Xeon)."]}